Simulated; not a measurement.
{"formula": "VCrGa", "space_group": "P3m1", "property": "magnetocrystalline anisotropy and orbital moments", "method": {"name": "r²SCAN with spin–orbit coupling, in the projected form, by second variation, summed by tetrahedra", "program": "dft", "known_error": "On 20 ferromagnetic metals in our tests, given their measured structures and orders, it had the measured easy direction for 16 and the anisotropy constant within a factor of two for 10, but another order can reverse its sign. r²SCAN has no unique form for spins that can tilt. On 60 random magnets with small cells, in the DFT code but with smearing, older PAW data and coarser k-meshes, the spin–orbit part in its multicollinear form, which we trust less, differed from the projected form's by a median of 21%, and had the other sign for 6. In the projected form, second variation came within 10% of self-consistent runs for 56 of the 58 of those that had both."}, "notes": ["In the calculated order, spins are opposed in all of the Cr–V pairs at 2.53 Å and in all of the Cr–Cr pairs at 2.62 Å. The real crystal's pattern can be another.", "The anisotropy is for 0 K, and includes the dipolar energy. We haven't tested the orbital moments against measurements.", "The remaining notes are on the crystal's structure and ground state.", "r²SCAN puts the magnetic metals Cr, Fe and Co too low in energy beside many of their compounds, so one that has been made can seem unstable, most of all where that element is among its competing phases.", "r²SCAN can give a metal moments that are too large, or that the real one lacks, and can choose the wrong order."], "structure": {"cell": {"a": 4.225, "c": 2.622}, "sites": [["V", "1a", 0, 0, 0], ["Cr", "1b", "1/3", "2/3", 0.2581], ["Ga", "1c", "2/3", "1/3", 0.6135]], "relaxed_in": "r²SCAN", "starting_structure": "a calculated one from the Alexandria database"}, "values": {"anisotropy_constant_MJ_per_m3": -0.045, "anisotropy_energy_meV_per_magnetic_atom": -0.0057, "easy_plane_at_right_angles_to": "c", "direction_is_clear_of_the_k_point_error": true, "orbital_moments_μB": {"spins along c": {"V": -0.017, "Cr": -0.008}, "spins along a": {"V": -0.015, "Cr": -0.011}}}, "ground_state": {"method": "r²SCAN", "program": "dft", "energy_above_hull_meV_per_atom": 94, "magnetic_order": "antiferromagnetic"}, "notes_on_the_results": {"notes": ["Spin–orbit coupling is added to the collinear state by second variation. In r²SCAN the spin moments within atomic spheres are V ±1.39, Cr ±2.05 μB. The magnetic atoms are taken to be those of V and Cr.", "The spins lie in the plane at right angles to c. Along c they cost 0.0057 meV per magnetic atom more, so K = −0.045 MJ/m³, to within about 0.003 from the k-points and how they are summed.", "In meV per magnetic atom, the energy along a less that along c is made of +0.0031 from spin–orbit coupling in second variation with smearing, +0.0008 from removing the smearing and −0.0096 from the dipolar fields between the atoms (without a sample's shape). Half the change in each element's spin–orbit energy is V −0.0050, Cr +0.0058, Ga +0.0023. That splits what two elements cause together equally between them, and would add up to the first part if second order were exact.", "Orbital moments are means over a site's atoms, projected on orthogonalised (Löwdin) atomic orbitals, in second variation, and positive where parallel to the atom's spin.", "The dipolar part is summed over the spin density of the run without spin–orbit coupling. It leaves out each atom's field on itself, taking an atom to be all the points that lie nearest to it. With touching spheres as the atoms, it would be −0.0094 meV per magnetic atom, in place of −0.0096.", "In its projected form, r²SCAN sees the spin density only along the direction that is being tested, so a tilt of the spins away from that direction has no exchange field.", "The finest k-mesh has 4,200 points. The directions' energies are summed on it by tetrahedra, which have no smearing but converge more slowly with the k-mesh. The density, the spin and orbital moments and the elements' shares have a Gaussian smearing of 0.1 eV. The PAW data and the cutoff, of 528 eV, are the defaults of the DFT code.", "The remaining notes are on the crystal's structure and ground state.", "The crystal lies 94 meV per atom above another structure of this formula, one from Alexandria in space group I4mm."]}, "run_times": {"this_property": ["r²SCAN single point (6 atoms, 525 k-points, spin-polarised): 17 s on 4 vCPUs (Intel Xeon).", "NumPy and SciPy, dipolar sum over the spin density: 3 s on 4 vCPUs (Intel Xeon).", "r²SCAN single point with force-theorem magnetic anisotropy, continued from the converged state (6 atoms, 525 k-points, 4,200-point k-mesh for the non-self-consistent bands, spin-polarised): 2.6 min on 4 vCPUs (Intel Xeon).", "Together these used 12 vCPU-minutes."]}}